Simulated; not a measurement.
{"formula": "Sr12MgAu5", "space_group": "Immm", "property": "Mössbauer parameters", "of": {"nucleus": "197Au"}, "method": {"name": "r²SCAN", "program": "dft", "known_error": "Those of linear gold(I) were 11 to 38% too small, and those of square-planar gold(III) up to 1.9 mm/s off, most of all where the measured one is near zero. These runs use the DFT code's usual PAW data, as the ground state did."}, "notes": ["The hyperfine field rests on the calculated magnetic order, leaves out its orbital and dipolar parts, which can be as large, and isn't given as a value. It has hardly been tested at this nucleus, and may be several times off.", "Spin–orbit coupling is left out, which can move the gradients at and beside Au. In our tests it moved some heavy elements' by next to nothing, and Bi's in Bi₂Se₃ by over half.", "The gradients are those of the magnetic state, whose order, uneven filling of the orbitals or slight distortion can give a site a gradient or an asymmetry that the structure's symmetry forbids.", "The line was fitted to shifts from −1.47 to +2.45 mm/s, so one outside that range may be further off.", "The remaining notes are on the crystal's structure and ground state.", "r²SCAN can give a metal moments that are too large, or that the real one lacks, and can choose the wrong order."], "caution": "The crystal's structure or ground state is in some doubt; see the notes after the results.", "structure": {"cell": {"a": 10.397, "b": 11.111, "c": 11.772}, "sites": [["Sr", "8l", 0, 0.1837, 0.2756], ["Sr", "8m", 0.3154, 0, 0.1635], ["Sr", "8n", 0.2133, 0.3262, 0], ["Mg", "2a", 0, 0, 0], ["Au", "2c", 0.5, 0.5, 0], ["Au", "4h", 0, 0.3376, 0.5], ["Au", "4j", 0.5, 0, 0.3745]], "relaxed_in": "r²SCAN", "starting_structure": "a calculated one from the Alexandria database"}, "values": {"sites": {"Au1": {"isomer_shift_mm_per_s": null, "quadrupole_splitting_mm_per_s": -1.3, "Vzz_1e21_V_per_m2": -12.3, "asymmetry": 0.08, "Vzz_axis": "along a", "contact_hyperfine_field_T": null}, "Au2": {"isomer_shift_mm_per_s": null, "quadrupole_splitting_mm_per_s": -1.24, "Vzz_1e21_V_per_m2": -11.4, "asymmetry": 0.39, "Vzz_axis": "along a", "contact_hyperfine_field_T": null}, "Au3": {"isomer_shift_mm_per_s": null, "quadrupole_splitting_mm_per_s": 1.21, "Vzz_1e21_V_per_m2": 10.7, "asymmetry": 0.64, "Vzz_axis": "along a", "contact_hyperfine_field_T": null}}}, "ground_state": {"method": "r²SCAN", "program": "dft", "energy_above_hull_meV_per_atom": 44, "magnetic_order": "ferromagnetic", "kind_of_order_is_decided_in_this_method": false}, "notes_on_the_results": {"notes": ["The parameters are for atoms at rest. Velocities are for the γ ray of 77.3 keV. The splitting has the sign of eQVzz, for the ground level's tabulated quadrupole moment Q of +547 mb (Stone, IAEA, INDC(NDS)-0833, 2021). A site's number counts its element's sites in the structure's order.", "At Au1 the isomer shift comes out as +6.14 mm/s.", "At Au1 the calculation gives a contact hyperfine field of size 26.4 T.", "At Au2 the isomer shift comes out as +7.27 mm/s.", "At Au2 the calculation gives a contact hyperfine field of size 38.2 T.", "At Au3 the isomer shift comes out as +6.82 mm/s.", "At Au3 the calculation gives a contact hyperfine field of size 20.0 T.", "The isomer shift is against a source in Pt, from the density at the nucleus by a straight line that is fitted to the measured shifts of 12 sites. It misses those by nearly a fifth of their range, so the shift isn't given as a value.", "The remaining notes are on the crystal's structure and ground state.", "The magnetic order is undecided, since no order with opposed spins was tried."]}, "run_times": {"this_property": ["r²SCAN single point with electric field gradients (18 atoms, 288 k-points, spin-polarised): 3.5 min on 16 vCPUs (Intel Xeon).", "r²SCAN single point with electric field gradients on a coarser k-mesh as a check (18 atoms, 5×5×5 k-mesh, spin-polarised): 92 s on 16 vCPUs (Intel Xeon).", "Together these used 80 vCPU-minutes."]}}